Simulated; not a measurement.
{"series": "Core levels after a step on hydroxylated monoclinic HfO₂(-111), with 2.3 terminal OH and 2.3 bridging OH per nm²: H₂O replaces one Cl of grafted HfCl₄", "what_changes": "the number of ligands lost to the surface before", "about": "These values are gathered from the members' own records, and the series may have further members that aren't given here. A pair of members is compared in the methods that have both. The methods disagree on it if two put it in opposite orders, each by more than any stated margin, and it's otherwise too close to tell if one is within that margin. Signs are counted likewise. A percentage is null where the mean size is within the margin. Agreement between methods doesn't show that they're right.", "quantities": [{"quantity": "Hf 4f7/2 binding energy from the clean face's vacuum level, in eV", "methods_and_checks": ["Plane-wave PAW DFT in VASP 6.6.1, as the difference of total energies with and without a core hole, corrected on a surface for the hole's periodic images. Each functional takes the same structure, which r²SCAN+rVV10 in our DFT code relaxed, mostly from a learned potential's proposal. Each element's binding energies are tied to one measured line, so the functionals' agreement on their size shows little, and it's their changes between members that test them. The runs have a frozen core, and on our test molecules r²SCAN's 2p shifts of Al, Si, P and S were on average 6 to 7% larger than all-electron PySCF's, by up to 0.6 eV, and some metals' were off by as large a share or more. A small shift whose initial- and final-state parts nearly cancel can be off by a larger one. A member with unlike atoms of an element gives the sort that its note names. Unless the quantity names an element, that atom can be of another element from one member to the next, as the one that binds comes first. Outside metals each face has its own zero, its vacuum level, so a change of binding energy between faces includes that of their potentials, and spectra wouldn't show it as it stands. Members can differ in their site and coverage, and their own records have the known errors."], "members": [{"member": "1", "note": "4f7/2 of Hf in Cl2HHfO, bonded to O and 2 Cl, and to 3 O of the surface; its sort is unchecked against measurements", "r²SCAN": 21.86, "HSE06": 21.87, "PBEsol": 21.46}, {"member": "2", "note": "4f7/2 of Hf in ClHHfO, bonded to O and Cl, and to 2 O of the surface; its sort is unchecked against measurements", "r²SCAN": 21.76, "HSE06": 21.77, "PBEsol": 21.41}], "agreement": {"margin": 0.1, "all methods": {"on_each_member's_sign": {"agree": 2, "disagree": 0}, "on_each_pair's_order": {"agree": 0, "disagree": 0, "too_close_to_tell": 1}}, "HSE06 against r²SCAN": {"on_each_member's_sign": {"agree": 2, "disagree": 0}, "on_each_pair's_order": {"agree": 0, "disagree": 0, "too_close_to_tell": 1}, "mean_difference": 0.01, "mean_absolute_difference_as_percent_of_the_mean_size": 0.0, "mean_absolute_difference_in_changes_between_members_as_percent_of_their_mean_size": null}, "PBEsol against r²SCAN": {"on_each_member's_sign": {"agree": 2, "disagree": 0}, "on_each_pair's_order": {"agree": 0, "disagree": 0, "too_close_to_tell": 1}, "mean_difference": -0.375, "mean_absolute_difference_as_percent_of_the_mean_size": 1.7, "mean_absolute_difference_in_changes_between_members_as_percent_of_their_mean_size": null}}}, {"quantity": "Cl 2p3/2 binding energy from the clean face's vacuum level, in eV", "methods_and_checks": ["Plane-wave PAW DFT in VASP 6.6.1, as the difference of total energies with and without a core hole, corrected on a surface for the hole's periodic images. Each functional takes the same structure, which r²SCAN+rVV10 in our DFT code relaxed, mostly from a learned potential's proposal. Each element's binding energies are tied to one measured line, so the functionals' agreement on their size shows little, and it's their changes between members that test them. The runs have a frozen core, and on our test molecules r²SCAN's 2p shifts of Al, Si, P and S were on average 6 to 7% larger than all-electron PySCF's, by up to 0.6 eV, and some metals' were off by as large a share or more. A small shift whose initial- and final-state parts nearly cancel can be off by a larger one. A member with unlike atoms of an element gives the sort that its note names. Unless the quantity names an element, that atom can be of another element from one member to the next, as the one that binds comes first. Outside metals each face has its own zero, its vacuum level, so a change of binding energy between faces includes that of their potentials, and spectra wouldn't show it as it stands. Members can differ in their site and coverage, and their own records have the known errors."], "members": [{"member": "1", "note": "2p3/2 of Cl in Cl2HHfO, bonded to Hf, and to Hf of the surface; its sort is unchecked against measurements", "r²SCAN": 203.67, "HSE06": 203.68, "PBEsol": 203.69}, {"member": "2", "note": "2p3/2 of Cl in ClHHfO, bonded to Hf; its sort is unchecked against measurements", "r²SCAN": 204.32, "HSE06": 204.38, "PBEsol": 204.29}], "agreement": {"margin": 0.1, "all methods": {"on_each_member's_sign": {"agree": 2, "disagree": 0}, "on_each_pair's_order": {"agree": 1, "disagree": 0}}, "HSE06 against r²SCAN": {"on_each_member's_sign": {"agree": 2, "disagree": 0}, "on_each_pair's_order": {"agree": 1, "disagree": 0}, "mean_difference": 0.035, "mean_absolute_difference_as_percent_of_the_mean_size": 0.0, "mean_absolute_difference_in_changes_between_members_as_percent_of_their_mean_size": 7.7}, "PBEsol against r²SCAN": {"on_each_member's_sign": {"agree": 2, "disagree": 0}, "on_each_pair's_order": {"agree": 1, "disagree": 0}, "mean_difference": -0.005, "mean_absolute_difference_as_percent_of_the_mean_size": 0.0, "mean_absolute_difference_in_changes_between_members_as_percent_of_their_mean_size": 7.7}}}, {"quantity": "O 1s binding energy from the clean face's vacuum level, in eV", "methods_and_checks": ["Plane-wave PAW DFT in VASP 6.6.1, as the difference of total energies with and without a core hole, corrected on a surface for the hole's periodic images. Each functional takes the same structure, which r²SCAN+rVV10 in our DFT code relaxed, mostly from a learned potential's proposal. Each element's binding energies are tied to one measured line, so the functionals' agreement on their size shows little, and it's their changes between members that test them. The runs have a frozen core, and on our test molecules r²SCAN's 2p shifts of Al, Si, P and S were on average 6 to 7% larger than all-electron PySCF's, by up to 0.6 eV, and some metals' were off by as large a share or more. A small shift whose initial- and final-state parts nearly cancel can be off by a larger one. A member with unlike atoms of an element gives the sort that its note names. Unless the quantity names an element, that atom can be of another element from one member to the next, as the one that binds comes first. Outside metals each face has its own zero, its vacuum level, so a change of binding energy between faces includes that of their potentials, and spectra wouldn't show it as it stands. Members can differ in their site and coverage, and their own records have the known errors."], "members": [{"member": "1", "note": "1s of O in Cl2HHfO, bonded to H and Hf, and to Hf of the surface; its sort is unchecked against measurements", "r²SCAN": 536.9, "HSE06": 536.91, "PBEsol": 536.9}, {"member": "2", "note": "1s of O in ClHHfO, bonded to H and Hf, and to Hf of the surface; its sort is unchecked against measurements", "r²SCAN": 537.41, "HSE06": 537.44, "PBEsol": 537.39}], "agreement": {"margin": 0.1, "all methods": {"on_each_member's_sign": {"agree": 2, "disagree": 0}, "on_each_pair's_order": {"agree": 1, "disagree": 0}}, "HSE06 against r²SCAN": {"on_each_member's_sign": {"agree": 2, "disagree": 0}, "on_each_pair's_order": {"agree": 1, "disagree": 0}, "mean_difference": 0.02, "mean_absolute_difference_as_percent_of_the_mean_size": 0.0, "mean_absolute_difference_in_changes_between_members_as_percent_of_their_mean_size": 3.9}, "PBEsol against r²SCAN": {"on_each_member's_sign": {"agree": 2, "disagree": 0}, "on_each_pair's_order": {"agree": 1, "disagree": 0}, "mean_difference": -0.01, "mean_absolute_difference_as_percent_of_the_mean_size": 0.0, "mean_absolute_difference_in_changes_between_members_as_percent_of_their_mean_size": 3.9}}}, {"quantity": "shift from the substrate's own line, of a surface atom that the species has changed, in eV", "methods_and_checks": ["Plane-wave PAW DFT in VASP 6.6.1, as the difference of total energies with and without a core hole, corrected on a surface for the hole's periodic images. Each functional takes the same structure, which r²SCAN+rVV10 in our DFT code relaxed, mostly from a learned potential's proposal. Each element's binding energies are tied to one measured line, so the functionals' agreement on their size shows little, and it's their changes between members that test them. The runs have a frozen core, and on our test molecules r²SCAN's 2p shifts of Al, Si, P and S were on average 6 to 7% larger than all-electron PySCF's, by up to 0.6 eV, and some metals' were off by as large a share or more. A small shift whose initial- and final-state parts nearly cancel can be off by a larger one. A member with unlike atoms of an element gives the sort that its note names. Unless the quantity names an element, that atom can be of another element from one member to the next, as the one that binds comes first. Outside metals each face has its own zero, its vacuum level, so a change of binding energy between faces includes that of their potentials, and spectra wouldn't show it as it stands. Members can differ in their site and coverage, and their own records have the known errors."], "members": [{"member": "1", "note": "1s of surface O bonded to H and Hf, and to Hf of the species; its sort is unchecked against measurements", "r²SCAN": 2.01, "HSE06": 2.03, "PBEsol": 1.85}, {"member": "2", "note": "4f7/2 of surface Hf bonded to 6 O, and to O of the species; its sort is unchecked against measurements", "r²SCAN": 0.31, "HSE06": 0.34, "PBEsol": 0.29}], "agreement": {"margin": 0.1, "all methods": {"on_each_member's_sign": {"agree": 2, "disagree": 0}, "on_each_pair's_order": {"agree": 1, "disagree": 0}}, "HSE06 against r²SCAN": {"on_each_member's_sign": {"agree": 2, "disagree": 0}, "on_each_pair's_order": {"agree": 1, "disagree": 0}, "mean_difference": 0.025, "mean_absolute_difference_as_percent_of_the_mean_size": 2.2, "mean_absolute_difference_in_changes_between_members_as_percent_of_their_mean_size": 0.6}, "PBEsol against r²SCAN": {"on_each_member's_sign": {"agree": 2, "disagree": 0}, "on_each_pair's_order": {"agree": 1, "disagree": 0}, "mean_difference": -0.09, "mean_absolute_difference_as_percent_of_the_mean_size": 7.8, "mean_absolute_difference_in_changes_between_members_as_percent_of_their_mean_size": 8.2}}}]}